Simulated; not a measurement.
{"material": "amorphous Sc₀.₈Nb₀.₂O₁.₇ on 4H-SiC", "family": "amorphous insulators on GaN and silicon carbide", "design": {"channel": "4H-SiC", "host": "Sc", "guest": "Nb", "share": 0.2, "nitrogen": 0}, "what": "one periodic stack of amorphous Sc₀.₈Nb₀.₂O₁.₇ and 4H-SiC(0001), with two interfaces", "formula": "Nb7Sc29C120H24O73Si120", "method": "Quenched from the melt with the learned potential PET-MAD, and partly relaxed in r²SCAN with the channel's inner planes held. The barriers use this stack's line-up, HSE06 edges for the channel, and dielectric-dependent PBE0 edges for the vibrating glass. The channel is two mirrored halves, whose backs are capped with hydrogen and face each other across a gap.", "check_against_measurements": {"summary": "Barriers for holes were compared with 18 photoemission values from three groups, mostly of simple oxides on GaN. A change of insulator within one group's values was 0.63 eV off, against 1.03 eV for predicting no change, but among the metal oxides alone it was hardly better than predicting no change. Barriers for electrons failed the same check (1.6 eV off, no better than no change), and oxynitrides, the interface's own dipole and the other properties are unchecked.", "properties": {"barrier for holes": {"bar": "missed, with an error in a change of 0.63 eV, where 0.5 was allowed and predicting no change gives 1.03", "least_change_taken_as_resolved": "0.65 eV"}}, "failed": {"barrier for electrons": "an error in a change of 1.63 eV, against a bar of 0.50 and 1.60 for predicting no change"}}, "known_limit": "Against 12 measured cases on GaN and SiC, ten of this method's conduction edges were within about 0.8 eV, as often high as low. MgO's was about 3 eV too low, and that of an oxide of Al and Ti 1.5 eV too high. So a change in the barrier for electrons between insulators was no better than predicting none.", "caveats": ["By our own rule, a cell is partly crystallised if its cations' strongest Bragg peak is over half a perfect crystal's. Glassy ones have 0.15 to 0.4 of it, and some lie between.", "The hybrid's gaps of these glasses can miss those of real films by about 2 eV either way. Silica's is 9.9 eV against a measured 8.9 (Afanas'ev and Stesmans, 2000), and MgO's barriers on GaN are 2.3 eV for holes and 0.1 for electrons, against a measured 1.2 and 2.8 (Supardan and colleagues, 2019)."], "quench_ps": 13.8, "partly_crystallised": false, "strongest_bragg_peak_of_the_cations": 0.297, "barriers_ev": {"electrons": -0.087, "holes": 2.523}, "r2scan_gap_at_one_k_point_ev": 1.79, "largest_force_left_ev_angstrom": 0.129, "structure_from_learned_potential": {"lattice_angstrom": [[9.228, 5.328, 0.0], [-9.228, 5.328, 0.0], [0.0, 0.0, 43.699]], "sites_fractional": [["Si", 0.9995, 0.5022, 0.6279], ["Si", 0.1653, 0.8357, 0.6279], ["Si", 0.9994, 0.002, 0.6274], ["Si", 0.1659, 0.3337, 0.6266], ["Si", 0.3341, 0.6663, 0.6274], ["Si", 0.3321, 0.1681, 0.6262], ["Si", 0.5026, 0.5018, 0.6271], ["Si", 0.6666, 0.8352, 0.6277], ["Si", 0.4971, 0.0008, 0.6281], ["Si", 0.6651, 0.3323, 0.6281], ["Si", 0.8346, 0.67, 0.6282], ["Si", 0.8325, 0.1675, 0.6272], ["C", 0.1664, 0.6679, 0.6136], ["C", 0.3315, 0.9996, 0.6128], ["C", 0.1652, 0.168, 0.6123], ["C", 0.3338, 0.5003, 0.6126], ["C", 0.4989, 0.8343, 0.6134], ["C", 0.5015, 0.3346, 0.6127], ["C", 0.6687, 0.6691, 0.6131], ["C", 0.8328, 0.0018, 0.6129], ["C", 0.6653, 0.1667, 0.6131], ["C", 0.8325, 0.501, 0.6138], ["C", 0.9997, 0.8345, 0.6128], ["C", 0.9992, 0.3355, 0.6131], ["Si", 0.1665, 0.6669, 0.57], ["Si", 0.3329, 0.9995, 0.5697], ["Si", 0.1662, 0.1668, 0.5695], ["Si", 0.3335, 0.5001, 0.5696], ["Si", 0.4997, 0.8336, 0.57], ["Si", 0.5006, 0.3337, 0.5697], ["Si", 0.6673, 0.6672, 0.5699], ["Si", 0.8331, 0.0003, 0.5698], ["Si", 0.6662, 0.1666, 0.5699], ["Si", 0.8331, 0.5001, 0.5701], ["Si", 0.9999, 0.8334, 0.5698], ["Si", 0.9997, 0.3338, 0.5697], ["C", 0.1667, 0.5, 0.5552], ["C", 0.3333, 0.8333, 0.5552], ["C", 0.1667, 1.0, 0.5552], ["C", 0.3333, 0.3333, 0.5552], ["C", 0.5, 0.6667, 0.5552], ["C", 0.5, 0.1667, 0.5552], ["C", 0.6667, 0.5, 0.5552], ["C", 0.8333, 0.8333, 0.5552], ["C", 0.6667, 1.0, 0.5552], ["C", 0.8333, 0.3333, 0.5552], ["C", 0.0, 0.6667, 0.5552], ["C", 0.0, 0.1667, 0.5552], ["Si", 0.1667, 0.5, 0.5119], ["Si", 0.3333, 0.8333, 0.5119], ["Si", 0.1667, 1.0, 0.5119], ["Si", 0.3333, 0.3333, 0.5119], ["Si", 0.5, 0.6667, 0.5119], ["Si", 0.5, 0.1667, 0.5119], ["Si", 0.6667, 0.5, 0.5119], ["Si", 0.8333, 0.8333, 0.5119], ["Si", 0.6667, 1.0, 0.5119], ["Si", 0.8333, 0.3333, 0.5119], ["Si", 0.0, 0.6667, 0.5119], ["Si", 0.0, 0.1667, 0.5119], ["C", 0.1667, 0.6667, 0.4974], ["C", 0.3333, 0.0, 0.4974], ["C", 0.1667, 0.1667, 0.4974], ["C", 0.3333, 0.5, 0.4974], ["C", 0.5, 0.8333, 0.4974], ["C", 0.5, 0.3333, 0.4974], ["C", 0.6667, 0.6667, 0.4974], ["C", 0.8333, 0.0, 0.4974], ["C", 0.6667, 0.1667, 0.4974], ["C", 0.8333, 0.5, 0.4974], ["C", 0.0, 0.8333, 0.4974], ["C", 0.0, 0.3333, 0.4974], ["Si", 0.1667, 0.6667, 0.4542], ["Si", 0.3333, 0.0, 0.4542], ["Si", 0.1667, 0.1667, 0.4542], ["Si", 0.3333, 0.5, 0.4542], ["Si", 0.5, 0.8333, 0.4542], ["Si", 0.5, 0.3333, 0.4542], ["Si", 0.6667, 0.6667, 0.4542], ["Si", 0.8333, 0.0, 0.4542], ["Si", 0.6667, 0.1667, 0.4542], ["Si", 0.8333, 0.5, 0.4542], ["Si", 0.0, 0.8333, 0.4542], ["Si", 0.0, 0.3333, 0.4542], ["C", 1.0, 0.5, 0.44], ["C", 0.1667, 0.8333, 0.44], ["C", 0.0, 0.0, 0.44], ["C", 0.1667, 0.3333, 0.44], ["C", 0.3333, 0.6667, 0.44], ["C", 0.3333, 0.1667, 0.44], ["C", 0.5, 0.5, 0.44], ["C", 0.6667, 0.8333, 0.44], ["C", 0.5, 1.0, 0.44], ["C", 0.6667, 0.3333, 0.44], ["C", 0.8333, 0.6667, 0.44], ["C", 0.8333, 0.1667, 0.44], ["Si", 1.0, 0.5, 0.3966], ["Si", 0.1667, 0.8333, 0.3966], ["Si", 0.0, 0.0, 0.3966], ["Si", 0.1667, 0.3333, 0.3966], ["Si", 0.3333, 0.6667, 0.3966], ["Si", 0.3333, 0.1667, 0.3966], ["Si", 0.5, 0.5, 0.3966], ["Si", 0.6667, 0.8333, 0.3966], ["Si", 0.5, 1.0, 0.3966], ["Si", 0.6667, 0.3333, 0.3966], ["Si", 0.8333, 0.6667, 0.3966], ["Si", 0.8333, 0.1667, 0.3966], ["C", 0.1667, 0.6667, 0.3822], ["C", 0.3333, 0.0, 0.3822], ["C", 0.1667, 0.1667, 0.3822], ["C", 0.3333, 0.5, 0.3822], ["C", 0.5, 0.8333, 0.3822], ["C", 0.5, 0.3333, 0.3822], ["C", 0.6667, 0.6667, 0.3822], ["C", 0.8333, 0.0, 0.3822], ["C", 0.6667, 0.1667, 0.3822], ["C", 0.8333, 0.5, 0.3822], ["C", 0.0, 0.8333, 0.3822], ["C", 0.0, 0.3333, 0.3822], ["H", 0.1667, 0.6667, 0.3577], ["H", 0.3333, 0.0, 0.3577], ["H", 0.1667, 0.1667, 0.3577], ["H", 0.3333, 0.5, 0.3577], ["H", 0.5, 0.8333, 0.3577], ["H", 0.5, 0.3333, 0.3577], ["H", 0.6667, 0.6667, 0.3577], ["H", 0.8333, 0.0, 0.3577], ["H", 0.6667, 0.1667, 0.3577], ["H", 0.8333, 0.5, 0.3577], ["H", 0.0, 0.8333, 0.3577], ["H", 0.0, 0.3333, 0.3577], ["Si", 0.9981, 0.5021, 0.9994], ["Si", 0.1668, 0.8369, 0.9985], ["Si", 0.9967, 0.0043, 0.0009], ["Si", 0.1655, 0.3357, 0.0008], ["Si", 0.3295, 0.6674, 0.9996], ["Si", 0.3335, 0.1711, 0.0003], ["Si", 0.4968, 0.4999, 0.9986], ["Si", 0.6623, 0.8354, 0.0], ["Si", 0.498, 0.0021, 0.9995], ["Si", 0.667, 0.3369, 0.0001], ["Si", 0.8303, 0.6706, 0.9986], ["Si", 0.8322, 0.1664, 0.0007], ["C", 0.1648, 0.6699, 0.014], ["C", 0.3318, 0.0027, 0.0138], ["C", 0.166, 0.1692, 0.0145], ["C", 0.3324, 0.5021, 0.014], ["C", 0.4958, 0.8348, 0.0141], ["C", 0.4993, 0.3363, 0.0145], ["C", 0.6633, 0.667, 0.0135], ["C", 0.8301, 0.0002, 0.0152], ["C", 0.6658, 0.1679, 0.014], ["C", 0.8328, 0.505, 0.0135], ["C", 0.9992, 0.836, 0.0131], ["C", 0.9984, 0.3346, 0.0143], ["Si", 0.1664, 0.6675, 0.0572], ["Si", 0.333, 0.0002, 0.0573], ["Si", 0.1667, 0.1671, 0.0578], ["Si", 0.3335, 0.5006, 0.0574], ["Si", 0.4991, 0.8335, 0.0574], ["Si", 0.4999, 0.3342, 0.0575], ["Si", 0.666, 0.6662, 0.0571], ["Si", 0.8326, 0.9998, 0.058], ["Si", 0.6664, 0.1666, 0.0574], ["Si", 0.8334, 0.5013, 0.0571], ["Si", 0.9999, 0.8333, 0.0571], ["Si", 0.9997, 0.3336, 0.0576], ["C", 0.1667, 0.5, 0.0719], ["C", 0.3333, 0.8333, 0.0719], ["C", 0.1667, 1.0, 0.0719], ["C", 0.3333, 0.3333, 0.0719], ["C", 0.5, 0.6667, 0.0719], ["C", 0.5, 0.1667, 0.0719], ["C", 0.6667, 0.5, 0.0719], ["C", 0.8333, 0.8333, 0.0719], ["C", 0.6667, 1.0, 0.0719], ["C", 0.8333, 0.3333, 0.0719], ["C", 0.0, 0.6667, 0.0719], ["C", 0.0, 0.1667, 0.0719], ["Si", 0.1667, 0.5, 0.1152], ["Si", 0.3333, 0.8333, 0.1152], ["Si", 0.1667, 1.0, 0.1152], ["Si", 0.3333, 0.3333, 0.1152], ["Si", 0.5, 0.6667, 0.1152], ["Si", 0.5, 0.1667, 0.1152], ["Si", 0.6667, 0.5, 0.1152], ["Si", 0.8333, 0.8333, 0.1152], ["Si", 0.6667, 1.0, 0.1152], ["Si", 0.8333, 0.3333, 0.1152], ["Si", 0.0, 0.6667, 0.1152], ["Si", 0.0, 0.1667, 0.1152], ["C", 0.1667, 0.6667, 0.1297], ["C", 0.3333, 0.0, 0.1297], ["C", 0.1667, 0.1667, 0.1297], ["C", 0.3333, 0.5, 0.1297], ["C", 0.5, 0.8333, 0.1297], ["C", 0.5, 0.3333, 0.1297], ["C", 0.6667, 0.6667, 0.1297], ["C", 0.8333, 0.0, 0.1297], ["C", 0.6667, 0.1667, 0.1297], ["C", 0.8333, 0.5, 0.1297], ["C", 0.0, 0.8333, 0.1297], ["C", 0.0, 0.3333, 0.1297], ["Si", 0.1667, 0.6667, 0.1729], ["Si", 0.3333, 0.0, 0.1729], ["Si", 0.1667, 0.1667, 0.1729], ["Si", 0.3333, 0.5, 0.1729], ["Si", 0.5, 0.8333, 0.1729], ["Si", 0.5, 0.3333, 0.1729], ["Si", 0.6667, 0.6667, 0.1729], ["Si", 0.8333, 0.0, 0.1729], ["Si", 0.6667, 0.1667, 0.1729], ["Si", 0.8333, 0.5, 0.1729], ["Si", 0.0, 0.8333, 0.1729], ["Si", 0.0, 0.3333, 0.1729], ["C", 1.0, 0.5, 0.1871], ["C", 0.1667, 0.8333, 0.1871], ["C", 0.0, 0.0, 0.1871], ["C", 0.1667, 0.3333, 0.1871], ["C", 0.3333, 0.6667, 0.1871], ["C", 0.3333, 0.1667, 0.1871], ["C", 0.5, 0.5, 0.1871], ["C", 0.6667, 0.8333, 0.1871], ["C", 0.5, 1.0, 0.1871], ["C", 0.6667, 0.3333, 0.1871], ["C", 0.8333, 0.6667, 0.1871], ["C", 0.8333, 0.1667, 0.1871], ["Si", 1.0, 0.5, 0.2305], ["Si", 0.1667, 0.8333, 0.2305], ["Si", 0.0, 0.0, 0.2305], ["Si", 0.1667, 0.3333, 0.2305], ["Si", 0.3333, 0.6667, 0.2305], ["Si", 0.3333, 0.1667, 0.2305], ["Si", 0.5, 0.5, 0.2305], ["Si", 0.6667, 0.8333, 0.2305], ["Si", 0.5, 1.0, 0.2305], ["Si", 0.6667, 0.3333, 0.2305], ["Si", 0.8333, 0.6667, 0.2305], ["Si", 0.8333, 0.1667, 0.2305], ["C", 0.1667, 0.6667, 0.2449], ["C", 0.3333, 0.0, 0.2449], ["C", 0.1667, 0.1667, 0.2449], ["C", 0.3333, 0.5, 0.2449], ["C", 0.5, 0.8333, 0.2449], ["C", 0.5, 0.3333, 0.2449], ["C", 0.6667, 0.6667, 0.2449], ["C", 0.8333, 0.0, 0.2449], ["C", 0.6667, 0.1667, 0.2449], ["C", 0.8333, 0.5, 0.2449], ["C", 0.0, 0.8333, 0.2449], ["C", 0.0, 0.3333, 0.2449], ["H", 0.1667, 0.6667, 0.2694], ["H", 0.3333, 0.0, 0.2694], ["H", 0.1667, 0.1667, 0.2694], ["H", 0.3333, 0.5, 0.2694], ["H", 0.5, 0.8333, 0.2694], ["H", 0.5, 0.3333, 0.2694], ["H", 0.6667, 0.6667, 0.2694], ["H", 0.8333, 0.0, 0.2694], ["H", 0.6667, 0.1667, 0.2694], ["H", 0.8333, 0.5, 0.2694], ["H", 0.0, 0.8333, 0.2694], ["H", 0.0, 0.3333, 0.2694], ["O", 0.0035, 0.498, 0.9627], ["Sc", 0.9994, 0.8622, 0.6936], ["O", 0.6549, 0.8349, 0.9631], ["O", 0.9004, 0.4908, 0.8596], ["O", 0.2396, 0.1126, 0.7857], ["O", 0.2892, 0.4149, 0.7669], ["O", 0.3168, 0.6624, 0.9619], ["Sc", 0.7033, 0.3208, 0.7571], ["Nb", 0.5759, 0.9396, 0.8786], ["O", 0.5027, 0.5061, 0.6641], ["Sc", 0.0669, 0.6713, 0.8731], ["Sc", 0.4438, 0.5999, 0.8745], ["Sc", 0.4967, 0.4715, 0.7502], ["O", 0.9928, 0.0119, 0.9633], ["O", 0.0186, 0.8206, 0.7832], ["O", 0.9857, 0.0728, 0.778], ["O", 0.4245, 0.7422, 0.7847], ["O", 0.6661, 0.8369, 0.6646], ["O", 0.1411, 0.6102, 0.7838], ["O", 0.8343, 0.8229, 0.7257], ["O", 0.5331, 0.3488, 0.7798], ["Sc", 0.8426, 0.6819, 0.7569], ["O", 0.7018, 0.9084, 0.8476], ["Sc", 0.8154, 0.5001, 0.6938], ["O", 0.3425, 0.186, 0.9625], ["O", 0.635, 0.6512, 0.8913], ["O", 0.0086, 0.192, 0.7251], ["Sc", 0.1399, 0.4909, 0.9344], ["Sc", 0.5046, 0.9509, 0.7585], ["O", 0.5271, 0.1379, 0.7281], ["Sc", 0.6544, 0.8031, 0.7073], ["O", 0.9853, 0.7817, 0.8939], ["O", 0.8236, 0.3282, 0.7166], ["O", 0.838, 0.1522, 0.9631], ["O", 0.4312, 0.7608, 0.8445], ["O", 0.8444, 0.6719, 0.6662], ["O", 0.172, 0.3378, 0.9628], ["Sc", 0.6459, 0.6834, 0.9371], ["Sc", 0.3426, 0.479, 0.6894], ["Sc", 0.1725, 0.8487, 0.7522], ["Sc", 0.2803, 0.5881, 0.753], ["O", 0.1584, 0.8303, 0.666], ["O", 0.8357, 0.1772, 0.665], ["O", 0.6537, 0.2663, 0.8982], ["O", 0.1722, 0.5037, 0.7137], ["O", 0.4838, 0.776, 0.9046], ["O", 0.3009, 0.0856, 0.8407], ["O", 0.7927, 0.6679, 0.8368], ["Sc", 0.6599, 0.1417, 0.6924], ["O", 0.5985, 0.1358, 0.7856], ["O", 0.4916, 0.4979, 0.9604], ["Sc", 0.4366, 0.16, 0.8032], ["O", 0.6638, 0.3329, 0.9634], ["O", 0.3286, 0.6568, 0.6652], ["O", 0.0085, 0.6935, 0.7222], ["Sc", 0.5913, 0.7581, 0.8108], ["O", 0.7462, 0.0691, 0.8998], ["Nb", 0.123, 0.963, 0.817], ["Sc", 0.5318, 0.1878, 0.936], ["O", 0.9997, 0.5061, 0.6668], ["O", 0.9985, 0.9968, 0.6642], ["O", 0.1617, 0.3389, 0.6643], ["O", 0.85, 0.9081, 0.9148], ["Sc", 0.9621, 0.4507, 0.8169], ["O", 0.564, 0.0639, 0.8467], ["O", 0.8819, 0.2589, 0.8385], ["Sc", 0.7259, 0.0985, 0.8169], ["O", 0.5066, 0.5551, 0.8322], ["O", 0.1699, 0.8448, 0.9601], ["O", 0.158, 0.5697, 0.8404], ["O", 0.866, 0.2548, 0.7765], ["O", 0.1744, 0.0035, 0.7244], ["Sc", 0.3428, 0.8252, 0.9328], ["O", 0.5712, 0.3255, 0.8374], ["O", 0.9911, 0.9679, 0.8413], ["O", 0.9829, 0.3019, 0.9117], ["Nb", 0.2948, 0.2998, 0.9303], ["O", 0.6715, 0.3304, 0.6662], ["Sc", 0.8331, 0.8139, 0.8713], ["O", 0.8274, 0.6887, 0.9603], ["Nb", 0.86, 0.0989, 0.7555], ["O", 0.4101, 0.2544, 0.9065], ["O", 0.6804, 0.9956, 0.7252], ["O", 0.6553, 0.64, 0.781], ["Nb", 0.654, 0.5059, 0.8172], ["O", 0.4734, 0.6256, 0.7246], ["Sc", 0.182, 0.2059, 0.7524], ["Sc", 0.8373, 0.3019, 0.8815], ["O", 0.118, 0.1525, 0.9159], ["O", 0.3165, 0.8003, 0.7308], ["Sc", 0.1912, 0.6887, 0.6927], ["O", 0.1563, 0.8076, 0.8356], ["O", 0.3099, 0.4588, 0.9077], ["O", 0.4874, 0.0025, 0.9617], ["O", 0.1794, 0.6625, 0.9082], ["Nb", 0.9168, 0.1063, 0.929], ["Sc", 0.9998, 0.8501, 0.9366], ["Sc", 0.9999, 0.3288, 0.6931], ["O", 0.3308, 0.1696, 0.6626], ["Nb", 0.2745, 0.7339, 0.8155], ["O", 0.7007, 0.4962, 0.7316], ["Sc", 0.4726, 0.1717, 0.871], ["Sc", 0.3638, 0.1413, 0.7036], ["O", 0.6921, 0.9499, 0.7831], ["O", 0.3547, 0.3138, 0.7197], ["O", 0.8132, 0.4914, 0.7911], ["O", 0.4982, 0.011, 0.6655], ["O", 0.435, 0.9916, 0.8999], ["O", 0.3257, 0.9202, 0.7883]]}, "structure_after_r2scan": {"lattice_angstrom": [[9.228, 5.328, 0.0], [-9.228, 5.328, 0.0], [0.0, 0.0, 43.699]], "sites_fractional": [["Si", 0.0012, 0.5001, 0.628], ["Si", 0.1673, 0.8334, 0.6277], ["Si", 0.0, 0.9996, 0.6273], ["Si", 0.1674, 0.3319, 0.6261], ["Si", 0.3353, 0.6647, 0.6277], ["Si", 0.3315, 0.1678, 0.6255], ["Si", 0.5048, 0.5023, 0.6268], ["Si", 0.6675, 0.8358, 0.6275], ["Si", 0.4971, 0.0017, 0.6283], ["Si", 0.6649, 0.3301, 0.6281], ["Si", 0.8354, 0.6683, 0.6284], ["Si", 0.8347, 0.166, 0.6266], ["C", 0.1678, 0.6661, 0.6138], ["C", 0.332, 0.9995, 0.6128], ["C", 0.1646, 0.166, 0.6119], ["C", 0.3353, 0.4995, 0.6127], ["C", 0.4991, 0.8345, 0.6139], ["C", 0.5022, 0.3342, 0.6127], ["C", 0.6703, 0.6697, 0.6133], ["C", 0.834, 0.0004, 0.6127], ["C", 0.6664, 0.1655, 0.6133], ["C", 0.8333, 0.4994, 0.6143], ["C", 0.001, 0.8326, 0.6131], ["C", 0.0007, 0.3345, 0.613], ["Si", 0.1667, 0.6665, 0.57], ["Si", 0.3329, 0.9994, 0.5697], ["Si", 0.1658, 0.1663, 0.5692], ["Si", 0.3337, 0.4999, 0.5696], ["Si", 0.4996, 0.8337, 0.5701], ["Si", 0.5008, 0.3337, 0.5696], ["Si", 0.6678, 0.6674, 0.5698], ["Si", 0.8334, 0.9999, 0.5696], ["Si", 0.6662, 0.1662, 0.5698], ["Si", 0.8332, 0.4999, 0.5702], ["Si", 0.0, 0.833, 0.5698], ["Si", 0.0, 0.3337, 0.5696], ["C", 0.1667, 0.5, 0.5552], ["C", 0.3333, 0.8333, 0.5552], ["C", 0.1667, 1.0, 0.5552], ["C", 0.3333, 0.3333, 0.5552], ["C", 0.5, 0.6667, 0.5552], ["C", 0.5, 0.1667, 0.5552], ["C", 0.6667, 0.5, 0.5552], ["C", 0.8333, 0.8333, 0.5552], ["C", 0.6667, 1.0, 0.5552], ["C", 0.8333, 0.3333, 0.5552], ["C", 0.0, 0.6667, 0.5552], ["C", 0.0, 0.1667, 0.5552], ["Si", 0.1667, 0.5, 0.5119], ["Si", 0.3333, 0.8333, 0.5119], ["Si", 0.1667, 1.0, 0.5119], ["Si", 0.3333, 0.3333, 0.5119], ["Si", 0.5, 0.6667, 0.5119], ["Si", 0.5, 0.1667, 0.5119], ["Si", 0.6667, 0.5, 0.5119], ["Si", 0.8333, 0.8333, 0.5119], ["Si", 0.6667, 1.0, 0.5119], ["Si", 0.8333, 0.3333, 0.5119], ["Si", 0.0, 0.6667, 0.5119], ["Si", 0.0, 0.1667, 0.5119], ["C", 0.1667, 0.6667, 0.4974], ["C", 0.3333, 0.0, 0.4974], ["C", 0.1667, 0.1667, 0.4974], ["C", 0.3333, 0.5, 0.4974], ["C", 0.5, 0.8333, 0.4974], ["C", 0.5, 0.3333, 0.4974], ["C", 0.6667, 0.6667, 0.4974], ["C", 0.8333, 0.0, 0.4974], ["C", 0.6667, 0.1667, 0.4974], ["C", 0.8333, 0.5, 0.4974], ["C", 0.0, 0.8333, 0.4974], ["C", 0.0, 0.3333, 0.4974], ["Si", 0.1667, 0.6667, 0.4542], ["Si", 0.3333, 0.0, 0.4542], ["Si", 0.1667, 0.1667, 0.4542], ["Si", 0.3333, 0.5, 0.4542], ["Si", 0.5, 0.8333, 0.4542], ["Si", 0.5, 0.3333, 0.4542], ["Si", 0.6667, 0.6667, 0.4542], ["Si", 0.8333, 0.0, 0.4542], ["Si", 0.6667, 0.1667, 0.4542], ["Si", 0.8333, 0.5, 0.4542], ["Si", 0.0, 0.8333, 0.4542], ["Si", 0.0, 0.3333, 0.4542], ["C", 1.0, 0.5, 0.44], ["C", 0.1667, 0.8333, 0.44], ["C", 0.0, 0.0, 0.44], ["C", 0.1667, 0.3333, 0.44], ["C", 0.3333, 0.6667, 0.44], ["C", 0.3333, 0.1667, 0.44], ["C", 0.5, 0.5, 0.44], ["C", 0.6667, 0.8333, 0.44], ["C", 0.5, 1.0, 0.44], ["C", 0.6667, 0.3333, 0.44], ["C", 0.8333, 0.6667, 0.44], ["C", 0.8333, 0.1667, 0.44], ["Si", 1.0, 0.5, 0.3966], ["Si", 0.1667, 0.8333, 0.3966], ["Si", 0.0, 0.0, 0.3966], ["Si", 0.1667, 0.3333, 0.3966], ["Si", 0.3333, 0.6667, 0.3966], ["Si", 0.3333, 0.1667, 0.3966], ["Si", 0.5, 0.5, 0.3966], ["Si", 0.6667, 0.8333, 0.3966], ["Si", 0.5, 1.0, 0.3966], ["Si", 0.6667, 0.3333, 0.3966], ["Si", 0.8333, 0.6667, 0.3966], ["Si", 0.8333, 0.1667, 0.3966], ["C", 0.1667, 0.6667, 0.3822], ["C", 0.3333, 0.0, 0.3822], ["C", 0.1667, 0.1667, 0.3822], ["C", 0.3333, 0.5, 0.3822], ["C", 0.5, 0.8333, 0.3822], ["C", 0.5, 0.3333, 0.3822], ["C", 0.6667, 0.6667, 0.3822], ["C", 0.8333, 0.0, 0.3822], ["C", 0.6667, 0.1667, 0.3822], ["C", 0.8333, 0.5, 0.3822], ["C", 0.0, 0.8333, 0.3822], ["C", 0.0, 0.3333, 0.3822], ["H", 0.1667, 0.6667, 0.3577], ["H", 0.3333, 0.0, 0.3577], ["H", 0.1667, 0.1667, 0.3577], ["H", 0.3333, 0.5, 0.3577], ["H", 0.5, 0.8333, 0.3577], ["H", 0.5, 0.3333, 0.3577], ["H", 0.6667, 0.6667, 0.3577], ["H", 0.8333, 0.0, 0.3577], ["H", 0.6667, 0.1667, 0.3577], ["H", 0.8333, 0.5, 0.3577], ["H", 0.0, 0.8333, 0.3577], ["H", 0.0, 0.3333, 0.3577], ["Si", 0.9991, 0.4986, 0.9992], ["Si", 0.1678, 0.8337, 0.9986], ["Si", 0.9975, 0.0009, 0.0011], ["Si", 0.1668, 0.3323, 0.0008], ["Si", 0.3302, 0.6639, 0.9998], ["Si", 0.3348, 0.1682, 0.0007], ["Si", 0.4978, 0.4973, 0.9986], ["Si", 0.6633, 0.8328, 0.0], ["Si", 0.4984, 0.9989, 0.9996], ["Si", 0.6675, 0.3339, 1.0], ["Si", 0.8307, 0.6674, 0.9988], ["Si", 0.8333, 0.1632, 0.0006], ["C", 0.1654, 0.6668, 0.0139], ["C", 0.3326, 0.0001, 0.0139], ["C", 0.1666, 0.1661, 0.0145], ["C", 0.3331, 0.4991, 0.0141], ["C", 0.4968, 0.8321, 0.014], ["C", 0.5004, 0.334, 0.0145], ["C", 0.6642, 0.6649, 0.0136], ["C", 0.831, 0.9977, 0.0152], ["C", 0.6668, 0.1653, 0.0137], ["C", 0.8337, 0.5019, 0.0133], ["C", 0.9999, 0.8332, 0.0131], ["C", 0.9993, 0.3316, 0.0141], ["Si", 0.1664, 0.6669, 0.0572], ["Si", 0.333, 0.9997, 0.0574], ["Si", 0.1668, 0.1666, 0.0578], ["Si", 0.3336, 0.5, 0.0574], ["Si", 0.4991, 0.8331, 0.0574], ["Si", 0.5002, 0.3339, 0.0575], ["Si", 0.666, 0.6658, 0.0571], ["Si", 0.8327, 0.9994, 0.0579], ["Si", 0.6666, 0.1661, 0.0573], ["Si", 0.8335, 0.5008, 0.057], ["Si", 1.0, 0.8328, 0.0571], ["Si", 0.9998, 0.333, 0.0575], ["C", 0.1667, 0.5, 0.0719], ["C", 0.3333, 0.8333, 0.0719], ["C", 0.1667, 1.0, 0.0719], ["C", 0.3333, 0.3333, 0.0719], ["C", 0.5, 0.6667, 0.0719], ["C", 0.5, 0.1667, 0.0719], ["C", 0.6667, 0.5, 0.0719], ["C", 0.8333, 0.8333, 0.0719], ["C", 0.6667, 1.0, 0.0719], ["C", 0.8333, 0.3333, 0.0719], ["C", 0.0, 0.6667, 0.0719], ["C", 0.0, 0.1667, 0.0719], ["Si", 0.1667, 0.5, 0.1152], ["Si", 0.3333, 0.8333, 0.1152], ["Si", 0.1667, 1.0, 0.1152], ["Si", 0.3333, 0.3333, 0.1152], ["Si", 0.5, 0.6667, 0.1152], ["Si", 0.5, 0.1667, 0.1152], ["Si", 0.6667, 0.5, 0.1152], ["Si", 0.8333, 0.8333, 0.1152], ["Si", 0.6667, 1.0, 0.1152], ["Si", 0.8333, 0.3333, 0.1152], ["Si", 0.0, 0.6667, 0.1152], ["Si", 0.0, 0.1667, 0.1152], ["C", 0.1667, 0.6667, 0.1297], ["C", 0.3333, 0.0, 0.1297], ["C", 0.1667, 0.1667, 0.1297], ["C", 0.3333, 0.5, 0.1297], ["C", 0.5, 0.8333, 0.1297], ["C", 0.5, 0.3333, 0.1297], ["C", 0.6667, 0.6667, 0.1297], ["C", 0.8333, 0.0, 0.1297], ["C", 0.6667, 0.1667, 0.1297], ["C", 0.8333, 0.5, 0.1297], ["C", 0.0, 0.8333, 0.1297], ["C", 0.0, 0.3333, 0.1297], ["Si", 0.1667, 0.6667, 0.1729], ["Si", 0.3333, 0.0, 0.1729], ["Si", 0.1667, 0.1667, 0.1729], ["Si", 0.3333, 0.5, 0.1729], ["Si", 0.5, 0.8333, 0.1729], ["Si", 0.5, 0.3333, 0.1729], ["Si", 0.6667, 0.6667, 0.1729], ["Si", 0.8333, 0.0, 0.1729], ["Si", 0.6667, 0.1667, 0.1729], ["Si", 0.8333, 0.5, 0.1729], ["Si", 0.0, 0.8333, 0.1729], ["Si", 0.0, 0.3333, 0.1729], ["C", 1.0, 0.5, 0.1871], ["C", 0.1667, 0.8333, 0.1871], ["C", 0.0, 0.0, 0.1871], ["C", 0.1667, 0.3333, 0.1871], ["C", 0.3333, 0.6667, 0.1871], ["C", 0.3333, 0.1667, 0.1871], ["C", 0.5, 0.5, 0.1871], ["C", 0.6667, 0.8333, 0.1871], ["C", 0.5, 1.0, 0.1871], ["C", 0.6667, 0.3333, 0.1871], ["C", 0.8333, 0.6667, 0.1871], ["C", 0.8333, 0.1667, 0.1871], ["Si", 1.0, 0.5, 0.2305], ["Si", 0.1667, 0.8333, 0.2305], ["Si", 0.0, 0.0, 0.2305], ["Si", 0.1667, 0.3333, 0.2305], ["Si", 0.3333, 0.6667, 0.2305], ["Si", 0.3333, 0.1667, 0.2305], ["Si", 0.5, 0.5, 0.2305], ["Si", 0.6667, 0.8333, 0.2305], ["Si", 0.5, 1.0, 0.2305], ["Si", 0.6667, 0.3333, 0.2305], ["Si", 0.8333, 0.6667, 0.2305], ["Si", 0.8333, 0.1667, 0.2305], ["C", 0.1667, 0.6667, 0.2449], ["C", 0.3333, 0.0, 0.2449], ["C", 0.1667, 0.1667, 0.2449], ["C", 0.3333, 0.5, 0.2449], ["C", 0.5, 0.8333, 0.2449], ["C", 0.5, 0.3333, 0.2449], ["C", 0.6667, 0.6667, 0.2449], ["C", 0.8333, 0.0, 0.2449], ["C", 0.6667, 0.1667, 0.2449], ["C", 0.8333, 0.5, 0.2449], ["C", 0.0, 0.8333, 0.2449], ["C", 0.0, 0.3333, 0.2449], ["H", 0.1667, 0.6667, 0.2694], ["H", 0.3333, 0.0, 0.2694], ["H", 0.1667, 0.1667, 0.2694], ["H", 0.3333, 0.5, 0.2694], ["H", 0.5, 0.8333, 0.2694], ["H", 0.5, 0.3333, 0.2694], ["H", 0.6667, 0.6667, 0.2694], ["H", 0.8333, 0.0, 0.2694], ["H", 0.6667, 0.1667, 0.2694], ["H", 0.8333, 0.5, 0.2694], ["H", 0.0, 0.8333, 0.2694], ["H", 0.0, 0.3333, 0.2694], ["O", 0.0058, 0.4919, 0.9624], ["Sc", 0.0121, 0.8599, 0.6925], ["O", 0.6573, 0.8319, 0.963], ["O", 0.9069, 0.4753, 0.8597], ["O", 0.2529, 0.0777, 0.7806], ["O", 0.3001, 0.3936, 0.7656], ["O", 0.3192, 0.6562, 0.9621], ["Sc", 0.7132, 0.3003, 0.7564], ["Nb", 0.5797, 0.924, 0.8778], ["O", 0.5116, 0.5118, 0.6641], ["Sc", 0.0716, 0.6594, 0.8734], ["Sc", 0.4504, 0.5835, 0.874], ["Sc", 0.5099, 0.4564, 0.7495], ["O", 0.9932, 0.005, 0.9633], ["O", 0.0317, 0.7999, 0.7826], ["O", 0.004, 0.0487, 0.7774], ["O", 0.4328, 0.7191, 0.7852], ["O", 0.6675, 0.8443, 0.6646], ["O", 0.1504, 0.5792, 0.7859], ["O", 0.8468, 0.8197, 0.7264], ["O", 0.543, 0.3297, 0.7788], ["Sc", 0.8592, 0.6723, 0.7553], ["O", 0.7102, 0.8928, 0.8476], ["Sc", 0.8179, 0.4862, 0.692], ["O", 0.3439, 0.1805, 0.9626], ["O", 0.6412, 0.6385, 0.8912], ["O", 0.0193, 0.1745, 0.7242], ["Sc", 0.1431, 0.4833, 0.9349], ["Sc", 0.5166, 0.9284, 0.7587], ["O", 0.5394, 0.1232, 0.7282], ["Sc", 0.6622, 0.7811, 0.7053], ["O", 0.9903, 0.771, 0.8943], ["O", 0.8285, 0.3136, 0.7155], ["O", 0.8393, 0.1458, 0.9627], ["O", 0.4411, 0.7475, 0.8449], ["O", 0.8455, 0.6676, 0.6668], ["O", 0.1751, 0.331, 0.9626], ["Sc", 0.6464, 0.6794, 0.9369], ["Sc", 0.3475, 0.4648, 0.6895], ["Sc", 0.1953, 0.8618, 0.7519], ["Sc", 0.2879, 0.5676, 0.7535], ["O", 0.1634, 0.8244, 0.6659], ["O", 0.8409, 0.1728, 0.6644], ["O", 0.6557, 0.2531, 0.8981], ["O", 0.1772, 0.4922, 0.7142], ["O", 0.4927, 0.7641, 0.9051], ["O", 0.306, 0.0727, 0.8387], ["O", 0.7998, 0.6496, 0.8374], ["Sc", 0.6682, 0.1165, 0.6932], ["O", 0.6093, 0.1158, 0.7853], ["O", 0.4942, 0.4946, 0.9604], ["Sc", 0.4482, 0.1413, 0.8022], ["O", 0.6647, 0.3293, 0.9631], ["O", 0.3303, 0.6515, 0.6656], ["O", 0.0241, 0.695, 0.7223], ["Sc", 0.602, 0.7385, 0.8107], ["O", 0.7502, 0.0563, 0.8991], ["Nb", 0.1302, 0.9453, 0.816], ["Sc", 0.5354, 0.1822, 0.9363], ["O", 0.0027, 0.4997, 0.6671], ["O", 0.9978, 0.9909, 0.6643], ["O", 0.1659, 0.335, 0.6639], ["O", 0.853, 0.8975, 0.9146], ["Sc", 0.9736, 0.4372, 0.8183], ["O", 0.5745, 0.053, 0.8462], ["O", 0.89, 0.2435, 0.838], ["Sc", 0.7375, 0.0803, 0.8163], ["O", 0.5159, 0.5383, 0.8321], ["O", 0.1709, 0.8385, 0.9603], ["O", 0.1682, 0.5585, 0.8429], ["O", 0.872, 0.2211, 0.7743], ["O", 0.1935, 0.0035, 0.721], ["Sc", 0.3477, 0.817, 0.933], ["O", 0.5785, 0.3081, 0.8366], ["O", 0.9979, 0.9501, 0.84], ["O", 0.9857, 0.2899, 0.9118], ["Nb", 0.2968, 0.2894, 0.9304], ["O", 0.6682, 0.3242, 0.6662], ["Sc", 0.8391, 0.8002, 0.8713], ["O", 0.8276, 0.6839, 0.9604], ["Nb", 0.8736, 0.0673, 0.7546], ["O", 0.4102, 0.2414, 0.906], ["O", 0.6857, 0.9709, 0.7249], ["O", 0.6687, 0.6225, 0.7809], ["Nb", 0.667, 0.4889, 0.8166], ["O", 0.4816, 0.6116, 0.7248], ["Sc", 0.1984, 0.1866, 0.7491], ["Sc", 0.8384, 0.2844, 0.8811], ["O", 0.1193, 0.1411, 0.916], ["O", 0.3245, 0.7893, 0.7319], ["Sc", 0.1946, 0.6796, 0.6936], ["O", 0.1605, 0.7898, 0.835], ["O", 0.3134, 0.4484, 0.9075], ["O", 0.4878, 0.9972, 0.9617], ["O", 0.1854, 0.6551, 0.9085], ["Nb", 0.9186, 0.0959, 0.9294], ["Sc", 0.0014, 0.841, 0.9369], ["Sc", 0.0058, 0.3172, 0.6933], ["O", 0.3252, 0.1723, 0.662], ["Nb", 0.2822, 0.7139, 0.8157], ["O", 0.7149, 0.4853, 0.7314], ["Sc", 0.4772, 0.1586, 0.8707], ["Sc", 0.387, 0.1326, 0.699], ["O", 0.7028, 0.9264, 0.7832], ["O", 0.3748, 0.3036, 0.718], ["O", 0.8218, 0.4677, 0.7919], ["O", 0.4941, 0.0175, 0.6661], ["O", 0.4388, 0.9765, 0.8985], ["O", 0.3405, 0.8995, 0.7895]]}, "definitions": "The barrier for holes is the channel's valence edge less the insulator's, and that for electrons is the insulator's conduction edge less the channel's. By our own rule, the glass's valence edge passes over one filled level for every 20 anions, which in oxides usually puts it 0.2 to 0.7 eV under the highest, and with nitrogen can put it further. Its conduction edge passes over up to as many empty levels that are spread over fewer than ten atoms.", "run_times": ["r²SCAN and HSE06 on the channel's crystal (8 atoms): 8 s on 16 vCPUs (Intel Xeon).", "melt, quench and vibrations of the glass with PET-MAD, 6 runs (108 atoms): 2,754 to 2,903 s each on 4 vCPUs (AMD EPYC).", "r²SCAN relaxation of the glass in the DFT code, 6 runs (108 atoms): 147 to 1,071 s each on 16 vCPUs (AMD EPYC, Intel Xeon).", "levels of the glass in the DFT code, once with HSE06 and twice with dielectric-dependent PBE0, 6 runs (108 atoms): 247 to 573 s each on 16 vCPUs (AMD EPYC, Intel Xeon).", "melt and quench of the insulator on the channel with PET-MAD, 10 runs (277 atoms): 581 to 1,814 s each on 16 vCPUs (AMD EPYC, Intel Xeon).", "r²SCAN relaxation of the stack in the DFT code, 10 runs (373 atoms): 187 to 442 s each on 16 vCPUs (Intel Xeon)."]}